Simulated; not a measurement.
{"formula": "RhPd2Cu", "space_group": "P4/mmm", "property": "relaxed structure and formation energy", "method": {"name": "r²SCAN", "program": "dft", "known_error": "On alloys and other crystals with few anions or none in our tests, it missed measured formation enthalpies by 0.05 eV per atom and volumes by 1.5% on average. Its competing phases and elements may have used any of our builds. Put on one zero, their energies agreed within 0.13 meV per atom in nine of ten, but about one magnetic run in fifty ended in another state."}, "notes": ["A learned potential took the relaxation's first steps, and DFT finished it. No distortion of lower symmetry was looked for, except any that an order of spins or orbitals brings, so the crystal may be unstable against one.", "The hull is built from a list of measured and predicted phases of these elements, in the same method. Most of those were relaxed by a learned potential and then loosely by DFT, which in a few left the potential's cell as it was.", "In our tests the cohesive energies of 22 transition metals missed by 0.4 eV per atom on average, and a compound carries its elements' errors in proportion.", "The states at the Fermi level are averaged over about 0.1 eV.", "The formation energy is relative to fcc Rh, fcc Pd (ferromagnetic in r²SCAN, unlike the real metal; the moments lower that metal by about 10 meV per Pd atom) and fcc Cu.", "Our list of phases has no other structure of this formula, so none was compared.", "The calculation leaves out spin–orbit coupling, which is strong on Rh, and can change or remove the moments, and with them the order and any gap.", "r²SCAN can give a metal moments that are too large, or that the real one lacks, and can choose the wrong order."], "values": {"formation_energy_eV_per_atom": -0.004, "energy_above_hull_meV_per_atom": 58, "cohesive_energy_eV_per_atom": 4.39, "band_gap_eV": 0.0, "states_at_fermi_level_per_eV_per_atom": 0.58, "unenhanced_sommerfeld_coefficient_mJ_per_K2_per_mol_of_atoms": 1.38, "density_g_per_cm3": 11.33, "volume_Å3_per_atom": 13.89, "magnetic_order": "ferromagnetic", "kind_of_order_is_decided_in_this_method": true, "net_moment_μB_per_formula_unit": 1.84, "dimensions_of_bonding": 3, "is_polar": false, "nearest_neighbours_Å": {"Pd–Cu": 2.62, "Rh–Pd": 2.74}, "neighbours": {"Rh": "8 Pd at 2.74 Å and 4 Rh at 2.74 Å [cuboctahedron]", "Pd": "4 Cu at 2.62 Å, 4 Rh at 2.74 Å and 4 Pd at 2.74 Å [cuboctahedron]", "Cu": "8 Pd at 2.62 Å and 4 Cu at 2.74 Å [cuboctahedron]"}, "shortest_distances_of_other_pairs_Å": {"Rh–Cu": 3.71}, "lowest_mixture_of_other_formulas": [{"formula": "PdCu", "space_group": "Pm-3m", "share_of_atoms": 0.5, "formation_energy_eV_per_atom": -0.124, "structure_is_from": "the Materials Project"}, {"formula": "Pd", "share_of_atoms": 0.25}, {"formula": "Rh", "share_of_atoms": 0.25}], "energy_above_that_mixture_meV_per_atom": 58}, "structure": {"cell": {"a": 2.738, "c": 7.413}, "sites": [["Rh", "1a", 0, 0, 0], ["Pd", "2h", 0.5, 0.5, 0.2611], ["Cu", "1b", 0, 0, 0.5]], "relaxed_in": "r²SCAN", "before_relaxation": {"source": "a calculated one from the Alexandria database", "space_group": "P4/mmm", "cell": {"a": 2.775, "c": 7.48}, "sites": [["Rh", "1a", 0, 0, 0], ["Pd", "2h", 0.5, 0.5, 0.2604], ["Cu", "1b", 0, 0, 0.5]]}}, "run_times": {"relaxation_and_ground_state": ["The learned potential PET-MAD, first guess at the structure, which DFT may not use (4 atoms): 13 s on 4 vCPUs (AMD EPYC).", "r²SCAN single point, 12 runs: from 7 s (4 atoms, 144 k-points, spin-polarised) to 36 s (8 atoms, 384 k-points, spin-polarised, light settings) on 4 vCPUs (AMD EPYC), summing to 3.0 min.", "r²SCAN single point, 4 runs (spin-polarised): from 20 s (16 atoms, 250 k-points, light settings) to 41 s (16 atoms, 384 k-points, light settings) on 16 vCPUs (AMD EPYC), summing to 1.7 min.", "r²SCAN relaxation (4 atoms, 726 k-points, spin-polarised, 6 steps): 22 s on 4 vCPUs (AMD EPYC).", "r²SCAN relaxation (4 atoms, 3,888 k-points, spin-polarised, 5 steps): 24 s on 16 vCPUs (AMD EPYC).", "r²SCAN single point (8 atoms, 400 k-points, spin-polarised, light settings): 50 s on 4 vCPUs (AMD EPYC).", "r²SCAN single point (8 atoms, 784 k-points, spin-polarised): 51 s on 16 vCPUs (AMD EPYC).", "r²SCAN single point with band energies (4 atoms, 3,888 k-points, bands at 333 k-points, spin-polarised): 15 s on 16 vCPUs (AMD EPYC).", "Together these used 69 vCPU-minutes."]}}